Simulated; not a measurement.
{"formula": "Y5IrAu4", "space_group": "P4/mmm", "property": "Mössbauer parameters", "of": {"nucleus": "193Ir"}, "method": {"name": "r²SCAN", "program": "dft", "known_error": "These runs use's own PAW data, which differ from the ground state's."}, "notes": ["Spin–orbit coupling is left out, which can move the gradients at and beside Ir and Au. In our tests it moved some heavy elements' by next to nothing, and Bi's in Bi₂Se₃ by over half."], "values": {"sites": {"Ir": {"isomer_shift_mm_per_s": 1.52, "quadrupole_splitting_mm_per_s": -0.13, "Vzz_1e21_V_per_m2": -0.81, "asymmetry": 0, "Vzz_axis": "along c"}}}, "structure": {"cell": {"a": 3.533, "c": 17.939}, "sites": [["Y", "1a", 0, 0, 0], ["Y", "2g", 0, 0, 0.2039], ["Y", "2g", 0, 0, 0.4082], ["Ir", "1d", 0.5, 0.5, 0.5], ["Au", "2h", 0.5, 0.5, 0.1007], ["Au", "2h", 0.5, 0.5, 0.3044]], "relaxed_in": "r²SCAN", "starting_structure": "a calculated one from the Alexandria database"}, "ground_state": {"method": "r²SCAN", "program": "dft", "energy_above_hull_meV_per_atom": 35, "magnetic_order": "none"}, "notes_on_the_results": {"notes": ["The parameters are for atoms at rest. Velocities are for the γ ray of 73 keV. The splitting has the sign of eQVzz, for the ground level's tabulated quadrupole moment Q of +751 mb (Stone, IAEA, INDC(NDS)-0833, 2021).", "By Löwdin's projections in the DFT code, Ir's d orbitals hold 8.18 electrons, and dxy + dx²−y² − (dxz + dyz)/2 − dz² is −0.02, with z along the axis of Vzz. These counts move charge from anions to cations, so they compare only between sites with like neighbours, and to about 0.03 electron. A positive imbalance makes Vzz more positive, but uneven p orbitals, which aren't counted, often outweigh it.", "The isomer shift is against Ir metal, from the density at the nucleus by a straight line that is fitted to the measured shifts of 7 sites. So few sites make the known error itself unsure, and five of them are complex ions, which we calculated in salts of our own choice."]}, "run_times": {"this_property": ["r²SCAN single point with electric field gradients (10 atoms, 1,734 k-points): 66 s on 4 vCPUs (Intel Xeon).", "r²SCAN single point with electric field gradients on a coarser k-mesh as a check (10 atoms, 900 k-points): 58 s on 4 vCPUs (Intel Xeon).", "r²SCAN single point (10 atoms, 392 k-points): 30 s on 4 vCPUs (AMD EPYC).", "Together these used 10 vCPU-minutes."]}}